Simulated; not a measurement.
{"material": "amorphous Nb₅₆Ti₃₈Zn₆ oxide", "family": "optical oxide films and glasses", "design": {"base": "Nb", "second": "Ti", "second_percent": 38, "third": "Zn", "third_percent": 6, "fourth": null, "fourth_percent": 0}, "nominal_atomic_percent": {"Nb": 17.39, "O": 68.94, "Ti": 11.8, "Zn": 1.86}, "method": "One cell of this glass, which learned potentials quenched from the melt and DFT then relaxed. One cell's values scatter about the glass's. Springs kept the hot anions from pairing. So fast a quench leaves more disorder than a real glass has, and the composition may really crystallise or unmix. VASP then calculated the cells in r²SCAN+rVV10 at one k-point, without spin. A cell counts as relaxed if no force is over 0.15 eV/Å. A learned potential proposes how the ions follow a strain or a field, and directions in which it slides are pinned. That can leave one cell's modulus a fifth too high. The moduli are Voigt's averages, an upper bound. Neighbours are counted within 1.32 times the cation's usual distance to its three nearest anions, and their means are over the cations. The mean bond length averages each kind of bond's median. The formation energy is from the elements' crystals and molecules, whose runs had their own cutoff and k-meshes, with no correction. The electrons' responses are plain r²SCAN's. The spectrum is of independent electrons on a finer mesh, with the empty bands raised by HSE06's shift. Tauc's line is fitted where α is 30,000 to 200,000 per cm, and no gap is given where it ends well below the cells' lowest transitions. The index is at 633 nm, from ε∞ in a finite field, with that spectrum's dispersion.", "check_against_measurements": {"summary": "Against measurements on dense films and bulk glasses of oxides and oxynitrides, this method's mean error, and its root-mean-square error in a change, were: density 1% low and 5% (45 cases); Young's modulus 18% low and 21% (29 cases); index 1% high and 3% (34 cases); dielectric constant κ 3% low and 37% (76 cases); Tauc gap 13% low and 23% (31 cases, and 1 with no value). Over amorphous materials of all sorts, they were 1% high and 2% for 50 bond lengths, and 1% high and 13% for 53 coordination numbers. No formation energy or thermal conductivity was compared.", "properties": {"density": {"bar": "met", "least_change_taken_as_resolved": "12%"}, "Young's modulus": {"bar": "missed, with an error in a change of 21% (23% among films), against a bar of 11% and 64% for predicting no change", "least_change_taken_as_resolved": "26%"}, "refractive index": {"bar": "missed, with an error in a change of 4.1% among films, against a bar of 3.5% and 19% for predicting no change", "least_change_taken_as_resolved": "7%"}, "dielectric constant κ": {"bar": "missed, with an error in a change of 37% (45% among films), against a bar of 15% and 90% for predicting no change", "least_change_taken_as_resolved": "57%"}, "Tauc gap": {"bar": "missed, with an error in a change of 23%, against a bar of 9% and 39% for predicting no change", "least_change_taken_as_resolved": "26%"}, "mean bond length": {"bar": "missed, with an error in a change of 2.7% among films, against a bar of 2% and 22% for predicting no change", "least_change_taken_as_resolved": "4%"}, "mean coordination number": {"bar": "missed, with an error in a change of 13% (15% among films), against a bar of 10% and 69% for predicting no change", "least_change_taken_as_resolved": "17%"}}}, "atoms_in_the_cell": {"Nb": 16, "O": 66, "Ti": 12, "Zn": 2}, "density_g_per_cm3": 4.332, "youngs_modulus_gpa": 88.659, "mean_coordination": 5.467, "mean_bond_length_angstrom": 1.947, "formation_energy_ev_per_atom": -2.971, "bulk_modulus_gpa": 71.287, "shear_modulus_gpa": 34.292, "failures": [], "structure_from_the_learned_potential": {"cubic_cell_side_angstrom": 10.753, "positions_angstrom": {"Nb": [[5.637, 8.003, 8.942], [10.143, 8.688, 10.239], [7.503, 4.142, 6.446], [0.262, 1.779, 4.723], [9.293, 2.412, 9.025], [7.213, 3.051, 1.423], [3.382, 3.783, 5.674], [3.844, 7.482, 5.995], [4.481, 1.04, 1.741], [7.508, 10.001, 7.192], [0.623, 7.237, 2.569], [6.795, 9.075, 1.275], [1.021, 6.844, 8.158], [3.837, 10.577, 8.065], [2.957, 4.51, 2.114], [5.985, 1.314, 4.647]], "O": [[3.447, 2.625, 2.015], [4.846, 4.081, 9.56], [6.651, 4.723, 0.436], [8.7, 8.769, 6.22], [8.493, 9.239, 0.058], [2.486, 0.645, 6.863], [2.313, 6.25, 2.976], [6.275, 7.505, 10.75], [4.054, 9.074, 9.512], [7.325, 6.393, 3.49], [5.369, 7.495, 7.049], [7.644, 2.462, 9.991], [2.148, 10.51, 9.068], [0.066, 1.156, 9.204], [7.289, 2.377, 5.299], [9.678, 0.445, 4.32], [8.747, 1.889, 1.529], [1.145, 4.261, 1.777], [4.612, 6.485, 9.242], [1.511, 7.828, 9.796], [6.455, 1.52, 2.763], [2.56, 8.276, 1.543], [5.899, 10.537, 0.727], [3.996, 9.636, 6.33], [10.492, 9.427, 8.441], [0.69, 9.902, 0.266], [7.796, 5.874, 7.269], [0.862, 9.719, 6.038], [8.737, 4.491, 5.069], [1.744, 3.249, 5.173], [3.207, 5.707, 6.015], [3.089, 0.201, 0.69], [5.922, 4.773, 5.536], [10.49, 7.41, 0.94], [3.31, 3.494, 7.533], [6.487, 3.072, 7.69], [0.618, 1.597, 1.316], [10.203, 6.126, 3.44], [6.609, 10.529, 5.592], [4.844, 6.991, 4.387], [1.723, 0.738, 4.15], [4.615, 1.328, 8.778], [4.396, 0.329, 3.428], [4.011, 4.363, 3.821], [5.599, 2.322, 0.593], [1.581, 5.185, 8.64], [10.312, 2.956, 3.483], [5.799, 9.932, 8.127], [2.928, 8.521, 4.41], [10.722, 1.481, 6.598], [0.259, 8.757, 3.434], [8.343, 0.636, 7.966], [7.577, 8.338, 8.401], [2.28, 2.59, 9.994], [5.232, 8.531, 2.269], [4.543, 2.177, 5.434], [9.115, 3.545, 7.633], [10.558, 6.774, 6.7], [2.396, 7.783, 7.3], [4.722, 5.953, 2.017], [9.892, 7.026, 9.091], [6.819, 3.996, 3.032], [10.135, 3.379, 10.339], [7.864, 9.512, 2.68], [3.277, 5.017, 0.308], [8.894, 4.374, 1.679]], "Ti": [[2.954, 4.036, 9.24], [2.442, 9.117, 10.698], [5.767, 5.418, 3.792], [1.431, 1.084, 10.625], [3.823, 7.638, 2.864], [5.846, 2.613, 9.296], [10.385, 3.191, 1.528], [2.422, 10.189, 5.246], [5.2, 5.654, 0.118], [8.915, 7.23, 7.442], [8.636, 5.154, 3.392], [0.724, 0.114, 7.656]], "Zn": [[9.987, 9.343, 4.915], [8.661, 0.461, 2.734]]}}, "structure_relaxed_by_dft": {"cubic_cell_side_angstrom": 10.757, "positions_angstrom": {"Nb": [[5.654, 7.993, 8.955], [10.149, 8.69, 10.234], [7.516, 4.141, 6.443], [0.266, 1.804, 4.744], [9.302, 2.413, 9.018], [7.217, 3.036, 1.433], [3.376, 3.808, 5.694], [3.847, 7.507, 6.001], [4.48, 1.03, 1.73], [7.509, 10.009, 7.196], [0.621, 7.226, 2.552], [6.812, 9.074, 1.289], [1.024, 6.841, 8.148], [3.847, 10.571, 8.077], [2.967, 4.52, 2.119], [5.977, 1.325, 4.65]], "O": [[3.479, 2.642, 1.998], [4.851, 4.072, 9.582], [6.656, 4.709, 0.449], [8.702, 8.779, 6.219], [8.495, 9.233, 0.072], [2.49, 0.662, 6.874], [2.311, 6.261, 2.992], [6.284, 7.502, 10.754], [4.049, 9.059, 9.518], [7.314, 6.398, 3.459], [5.369, 7.502, 7.052], [7.658, 2.471, 10.003], [2.146, 10.497, 9.066], [0.064, 1.141, 9.219], [7.279, 2.389, 5.31], [9.699, 0.457, 4.339], [8.756, 1.888, 1.544], [1.146, 4.283, 1.778], [4.632, 6.468, 9.234], [1.506, 7.828, 9.784], [6.462, 1.511, 2.767], [2.55, 8.27, 1.541], [5.897, 10.531, 0.738], [4.005, 9.647, 6.334], [10.48, 9.427, 8.435], [0.691, 9.903, 0.258], [7.79, 5.885, 7.25], [0.881, 9.734, 6.032], [8.744, 4.487, 5.055], [1.729, 3.268, 5.207], [3.192, 5.722, 6.011], [3.086, 0.189, 0.686], [5.91, 4.772, 5.546], [10.504, 7.4, 0.914], [3.351, 3.511, 7.549], [6.494, 3.088, 7.703], [0.621, 1.606, 1.318], [10.199, 6.11, 3.409], [6.601, 10.549, 5.607], [4.834, 6.985, 4.387], [1.725, 0.774, 4.153], [4.621, 1.324, 8.773], [4.389, 0.323, 3.421], [4.007, 4.372, 3.825], [5.615, 2.303, 0.588], [1.584, 5.185, 8.656], [10.335, 2.959, 3.48], [5.803, 9.919, 8.149], [2.95, 8.556, 4.405], [10.719, 1.499, 6.636], [0.262, 8.736, 3.436], [8.329, 0.648, 7.977], [7.585, 8.337, 8.402], [2.287, 2.576, 9.989], [5.235, 8.509, 2.249], [4.527, 2.189, 5.417], [9.116, 3.559, 7.628], [10.568, 6.777, 6.688], [2.405, 7.798, 7.302], [4.706, 5.937, 2.02], [9.899, 7.025, 9.074], [6.795, 3.984, 3.038], [10.144, 3.376, 10.338], [7.85, 9.518, 2.716], [3.276, 5.026, 0.301], [8.891, 4.362, 1.678]], "Ti": [[2.955, 4.035, 9.255], [2.444, 9.105, 10.691], [5.751, 5.412, 3.808], [1.427, 1.074, 10.629], [3.817, 7.654, 2.874], [5.857, 2.612, 9.303], [10.405, 3.202, 1.524], [2.437, 10.233, 5.246], [5.204, 5.645, 0.12], [8.921, 7.236, 7.434], [8.62, 5.159, 3.377], [0.725, 0.119, 7.655]], "Zn": [[10.003, 9.351, 4.922], [8.66, 0.466, 2.758]]}}, "run_times": ["melt and quench on the learned potential PET-MAD-S 1.6 (with VASP's single points, to correct its pressure), 6 runs (96 to 103 atoms): 4,114 to 8,806 s each on 4 vCPUs (AMD EPYC, Intel Xeon).", "r²SCAN+rVV10 relaxation in VASP, 6 runs (96 to 103 atoms): 718 to 11,424 s each on 16 vCPUs (AMD EPYC, Intel Xeon).", "r²SCAN response to a field in VASP, 4 runs (103 atoms): 2,082 to 3,662 s each on 16 vCPUs (AMD EPYC, Intel Xeon).", "r²SCAN response to a field in VASP (again, by damped steps, as the Born charges had missed their sum rule) (103 atoms): 6,234 s on 16 vCPUs (AMD EPYC).", "r²SCAN+rVV10 force constants in VASP, 4 runs (103 atoms): 1,138 to 2,156 s each on 16 vCPUs (AMD EPYC, Intel Xeon).", "r²SCAN+rVV10 elastic constants in VASP, 6 runs (96 to 103 atoms): 1,794 to 5,217 s each on 16 vCPUs (AMD EPYC, Intel Xeon).", "HSE06 levels in VASP, 4 runs (103 atoms): 381 to 522 s each on 16 vCPUs (AMD EPYC).", "r²SCAN optical spectrum in VASP, 4 runs (103 atoms): 956 to 1,370 s each on 16 vCPUs (AMD EPYC)."]}